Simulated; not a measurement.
{"formula": "C6H8Cl2F3N3", "space_group": "Cmcm", "property": "refractive index and optical absorption", "method": {"name": "r²SCAN+rVV10 by independent particles, moved to HSE06's gap, without excitons, local fields, phonons or spin–orbit coupling", "program": "dft", "known_error": "In our tests on three crystals of molecules or rare-gas atoms the refractive index was 6 to 9% too high, partly because their relaxed cells are denser than the measured ones."}, "notes": ["Local fields, which are strong in a molecule or a molecular ion, would lower the index most along its bonds, and can halve the birefringence.", "The onsets rest on HSE06's gap, which is too narrow in such crystals, and leave out excitons, which lower a real edge and so take back much of that error, or reverse it. In our two tests, that gap lay 0.3 and 0.4 eV above the measured edge of absorption.", "The remaining notes are on the crystal's structure and ground state.", "In a crystal of molecules, the gap in r²SCAN+rVV10 was typically 35 to 45% narrower than by G₀W₀ in our tests."], "structure": {"cell": {"a": 15.871, "b": 9.518, "c": 6.009}, "sites": [["C", "4c", 0, -0.0144, 0.25], ["C", "4c", 0, 0.2834, 0.25], ["C", "8g", 0.0747, 0.0605, 0.25], ["C", "8g", 0.0756, 0.2056, 0.25], ["H", "8g", 0.0541, 0.482, 0.25], ["H", "8g", 0.2067, 0.2092, 0.25], ["H", "16h", 0.1622, 0.3398, 0.1072], ["N", "4c", 0, 0.425, 0.25], ["N", "8g", 0.1556, 0.2784, 0.25], ["Cl", "8g", 0.1687, 0.6263, 0.25], ["F", "4c", 0, 0.8458, 0.25], ["F", "8g", 0.1471, -0.0106, 0.25]], "relaxed_in": "r²SCAN+rVV10", "starting_structure": "a calculated one from the Materials Cloud three-dimensional crystals database, as copied in the data set Massive Atomic Diversity"}, "values": {"refractive_index_at_long_wavelengths": 1.74, "electronic_permittivity": 3.01, "refractive_index_at_589_nm": 1.78, "refractive_index_at_589_nm_by_polarisation": {"along a": 1.82, "along b": 1.89, "along c": 1.61}, "birefringence_at_long_wavelengths": 0.249, "birefringence_at_589_nm": 0.289, "abbe_number": 24, "onset_of_direct_absorption_at_1_per_μm_eV": 4.4, "onset_above_band_gap_eV": 0.8, "onset_of_direct_absorption_at_10_per_μm_eV": 4.53, "direct_absorption_at_589_nm_per_μm": 0, "efficiency_of_an_ideal_solar_cell_0.5_μm_thick_by_direct_absorption_percent": 0.1}, "ground_state": {"method": "r²SCAN+rVV10", "program": "dft", "energy_above_hull_meV_per_atom": 192, "magnetic_order": "none"}, "notes_on_the_results": {"notes": ["Every transition is moved up by 0.75 eV, which makes the least direct gap 3.61 eV, as in HSE06. That is also its band gap.", "The transition across r²SCAN+rVV10's least direct gap, at Γ, is forbidden or nearly so: its Kane energy 2|p|²/m is under 0.01 eV. The first transition at that point whose mean Kane energy is 1 eV or more lies 0.93 eV higher.", "Direct absorption that is under 1 per μm, but can still matter in a thick piece, begins at the least direct gap of 3.61 eV.", "Some polarisation reaches 1 per μm at 4.18 eV, and at 4.50 eV all of them do, a spread of 0.32 eV. By axis, it is first reached at 4.39 eV along a, 4.50 eV along b and 4.18 eV along c.", "Up to 11 eV, the mean ε₂, smoothed by 0.1 eV, has 5 peaks, of which the lowest in energy and the most prominent are 3.3 at 4.7 eV, 2.5 at 5.4 eV, 2.5 at 6.5 eV and 3.1 at 9.8 eV."]}, "run_times": {"this_property": ["HSE06 single point with band energies (44 atoms, 36 k-points, bands at 4 k-points): 33 s on 16 vCPUs (AMD EPYC).", "r²SCAN+rVV10 single point with independent-particle optics (44 atoms, 45 k-points, 191 bands, k·p interpolation between the k-points): 18 s on 16 vCPUs (AMD EPYC).", "r²SCAN+rVV10 single point with independent-particle optics (44 atoms, 45 k-points, 1 k-point for the optics, 63 empty bands): 18 s on 16 vCPUs (AMD EPYC).", "Together these used 18 vCPU-minutes."]}}